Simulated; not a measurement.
{"subject": "A step of wet etching: the W–O bond of WO₂(OH)–OWO₂OH, attacked in water by F⁻, with 4 further water molecules", "context": "The cluster is a free molecule that stands for one site of WO₃, as on the metal in an oxidising bath, with no lattice to hold it. A metal starts with at most four neighbours here, fewer than it has in many solids, and so may react far more easily than its film. Its levels include its uptake of water, which is taken to be fast, so they aren't like for like with a nonmetal's. It can take up only the case's own few waters, which it shares with any second metal, so it may still have too few. The etchant is met in ammonium fluoride and buffered HF. Clusters and etchants are crossed systematically, so this needn't be a workable etch, and one step's rate isn't a film's etch rate.", "cluster_smiles": "[O]=[W](=[O])([OH])[O:2][W:1](=[O])(=[O])[OH]", "etchant_smiles": "[F-:3]", "numbered_atoms": "1 is the centre, 2 leaves it, and 3 or an atom like it attacks. Protons on N, O, S and halogens are free to move, so the names are of the starting forms.", "total_charge": -1, "method": {"search": "A learned potential (OrbMol-v2), with a correction for the solvent that we fitted to DFT, searched at random for the complexes, intermediates and saddles, with protons passing directly or by way of the other molecules. It kept only paths on which the named etchant breaks the named bond, though a water may bind the centre too, and which leave the cluster's other bonds whole. So an attack by another of the molecules, on another bond or on a capping group may be faster. It also left out structures with a further bridge to a metal, which can be much lower. Most of that search ran on a quicker network that we taught to copy the potential, which then refined the lowest. A second search tried more of the waters on each metal, and other ways of sharing them and their protons, at the minima and saddles of the likelier paths, and a third did so again at those that then seemed to decide the barrier. DFT converged those that seemed clearly lower, and ωB97M-V chose among them. B3LYP-D4 binds each of a metal's ligands about 10 kJ/mol more weakly than ωB97M-V. That, and its liking for H₃O⁺, were then allowed for in choosing those forms, the paths and the side wells. All structures are closed shells, so no path by way of radicals, or of the solid's own electrons and holes, was searched.", "structures_and_vibrations": "B3LYP-D4 in PySCF, in a C-PCM continuum of water with SMD's radii (but at least 2 Å for metals), then converged the lowest candidates, followed each saddle downhill to both its ends by relaxations in short steps, and gave the vibrations, by differences of its forces. Its basis is def2-SVP on H to F, and def2-TZVP on heavier atoms without the main groups' f functions, with diffuse functions on N, chalcogens and halogens. Every structure, vibration and energy here is from DFT or beyond. ", "energies": "Final energies are single points by PySCF, in the def2-TZVPD basis with density fitting, in SMD's continuum of water at 25 °C, with SMD18's radii for Br and I and at least 2 Å for each metal. Elements past Kr have def2's scalar-relativistic core potentials, and there is no other relativity, no spin–orbit coupling and no counterpoise correction. The second continuum is C-PCM, with 1.2 times the van der Waals radii (1.32 Å for H, and at least 2.4 Å for metals) and no surface tensions. The values in a vacuum are on the same structures. There most ions with two or more negative charges don't bind their last electrons, which only the basis holds in. CCSD(T) is a composite estimate of its basis limit in a vacuum, with ωB97M-V's solvation energy added: Hartree–Fock in quadruple zeta, MP2's correlation extrapolated from triple and quadruple zeta (both by PySCF), and Psi4's DLPNO-CCSD(T) less its local MP2 in triple zeta, with its normal cut-offs, but for a tight one on pairs and looser ones on triples. The bases are jun-cc-pV(n+d)Z for H, B to F and Al to Cl, cc-pwCVnZ for the d block, and aug-cc-pwCVnZ less its highest diffuse shell for the heavier p block, with core potentials from Cu on. The d block's outer cores and the heavier p block's d shells are correlated, and other cores are frozen. On 14 small reactions of ours, the local approximation was 0.014 eV (0.6% of their mean size) from canonical CCSD(T) on average, and at most 0.04 eV (3%), and bound every complex a little too weakly.", "charges_and_bond_orders": "Charges, Wiberg's bond orders (both in intrinsic atomic orbitals) and frontier levels are ωB97M-V's in SMD. Atoms are numbered by their lines in that point's own structure, and angles are in degrees.", "free_energies": "A free energy adds to each method's energy the zero-point and thermal terms of a rigid rotor and harmonic oscillator, with Grimme's free-rotor entropy for soft modes, at 1 mol/L. Each state is the lowest arrangement that was found for it, with no symmetry number or entropy of conformers, so values are for one bond. Changes of conformer and of hydrogen bonds, the moves of protons away from an intermediate's centre or within the reactants' and products' complexes, and a metal's uptake of water are all taken to be fast.", "barriers_and_rates": "The barrier is the largest rise in free energy along the path, from the separate reactants, their complex, or any intermediate that is reached before that rise's top. B3LYP-D4, with estimated thermal terms, judges which minima off the path are so reached. But where such a minimum seemed deep enough to raise the barrier, and its way in lay within about 30 kJ/mol of that top, ωB97M-V at 25 °C settles it for all methods. Every method's barrier is along the path that is lowest by ωB97M-V, which needn't be its own lowest. Rates are Eyring's, with no tunnelling or recrossing. The continuum is that of pure water at 25 °C at every temperature, which is a rough stand-in for a hot or concentrated bath, and its own entropy is counted in the energy. Bringing molecules together costs a gas's entropy here, so a barrier from the separate reactants probably grows too fast with temperature, by roughly 15 kJ/mol in 100 K, and these rates give no reliable activation energy."}, "known_errors": "These calculations missed their check against measurements, in every method. On 31 measured rates of molecules in water, ωB97M-V's barriers are 13 kJ/mol (17%) off on average, which is over a hundredfold in rate. It orders 49 of 53 clearly different pairs of molecules' rates rightly, but its differences are about as far off as the measured ones are large. Against 19 etch rates of Si, Ge and their compounds, each taken as one site's barrier, it's 27 kJ/mol (30%) off, and orders only 16 of 21 clear pairs rightly, so it doesn't predict selectivities. Its 22 activation energies are 30 kJ/mol (51%) too low on average. No molecule tested an oxidation, fluoride's attack on Si, or any bond of Si or Ge but Si–O, and nothing tested HfO₂, ZrO₂, a low-k film or any III–V compound but AlN. For metals, ωB97M-V's barriers are 15 kJ/mol (29%) too low on average for eight exchanges on dissolved Al and Ga. Against nine etch rates of metals' oxides they are 44 (54%) too low, and order only 8 of 14 clear pairs rightly. In our own tests, three new searches in place of the one, with an earlier and less thorough way of following them up, moved 102 barriers by 4 kJ/mol (6%) on average, 13 of them by over 10, and by at most 26. Converging and vibrating the structures again in a triple-zeta basis on every atom moved 21 smaller cases' barriers by 1.2 kJ/mol (1.4%) on average, and by at most 4. The forces leave out the grid's response. Adding it, on a finer grid, moved 34 structures' free energies by 0.3 kJ/mol on average (0.4% of a typical barrier), and by at most 3.", "separate_reactants": {"about": "The zero of every level is the cluster alone at 1 mol/L, and the etchant together with its waters at 1 mol/L, each in the continuum. Its metal has taken up no more water there, so the other levels include any that it then binds. The etchant's waters are arranged as in a further search, for forms with fewer hydrogen bonds, whose softer vibrations lower the free energy. ", "cluster": {"centre": "W6", "centre's_charge": 2.16, "centre's_neighbours": [{"atoms": "W6–O5", "group": "O(W), which leaves", "length_ang": 1.892, "bond_order": 0.8, "charge": -0.81, "hydrogen_bonds_accepted": 0}, {"atoms": "W6–O7", "group": "OH", "length_ang": 1.877, "bond_order": 0.91, "charge": -0.78, "hydrogen_bonds_accepted": 0, "angle_from_the_leaving_atom": 113}, {"atoms": "W6–O8", "group": "O", "length_ang": 1.726, "bond_order": 1.68, "charge": -0.71, "hydrogen_bonds_accepted": 0, "angle_from_the_leaving_atom": 110}, {"atoms": "W6–O9", "group": "O", "length_ang": 1.725, "bond_order": 1.69, "charge": -0.71, "hydrogen_bonds_accepted": 0, "angle_from_the_leaving_atom": 109}], "highest_filled_eV": -11.31, "lowest_empty_eV": 0.129, "imaginary_modes_counted_as_real_per_cm": ["20i"]}, "etchant_with_its_waters": {"molecules": "F⁻ + 4 H₂O", "highest_filled_eV": -11.175, "imaginary_modes_counted_as_real_per_cm": ["52i", "10i"]}}, "mechanism": "binding first: the metal takes a new group, beside its waters or in place of one, and the bond breaks afterwards", "lowest_path_found": [{"point": "the reactants' complex", "molecules": "W₂H₁₀O₁₁ + F⁻", "free_energy_at_25_C_kJ_per_mol": {"ωB97M-V": -43.6, "PBE0-D3(BJ)": -28.0, "r²SCAN-D4": -52.6, "LC-ωPBE-D3(BJ)": -41.6, "ωB97M-V in C-PCM": -96.8}, "energy_without_thermal_terms_by_ωB97M-V_kJ_per_mol": -154.0, "centre": "W6", "centre's_charge": 2.05, "centre's_neighbours": [{"atoms": "W6–O5", "group": "O(W), which leaves", "length_ang": 1.917, "bond_order": 0.75, "charge": -0.84, "hydrogen_bonds_accepted": 0}, {"atoms": "W6–O7", "group": "O", "length_ang": 1.741, "bond_order": 1.63, "charge": -0.74, "hydrogen_bonds_accepted": 0, "angle_from_the_leaving_atom": 100}, {"atoms": "W6–O8", "group": "O", "length_ang": 1.741, "bond_order": 1.63, "charge": -0.75, "hydrogen_bonds_accepted": 0, "angle_from_the_leaving_atom": 99}, {"atoms": "W6–O9", "group": "OH₂", "length_ang": 2.351, "bond_order": 0.21, "charge": -0.75, "hydrogen_bonds_accepted": 0, "angle_from_the_leaving_atom": 79}, {"atoms": "W6–O12", "group": "OH₂", "length_ang": 2.313, "bond_order": 0.23, "charge": -0.76, "hydrogen_bonds_accepted": 0, "angle_from_the_leaving_atom": 79}, {"atoms": "W6–O14", "group": "OH", "length_ang": 1.952, "bond_order": 0.73, "charge": -0.86, "hydrogen_bonds_accepted": 0, "angle_from_the_leaving_atom": 151}]}, {"point": "saddle 1", "what": "Between the two ends of its descents, W6–F10 forms and H19 moves from F10 to O12.", "unstable_mode_per_cm": "120i", "that_mode_mostly_changes": ["O12–H19", "F10–H19", "W6–F10"], "free_energy_at_25_C_kJ_per_mol": {"ωB97M-V": -24.1, "PBE0-D3(BJ)": -22.8, "r²SCAN-D4": -45.0, "LC-ωPBE-D3(BJ)": -21.3, "ωB97M-V in C-PCM": -69.5}, "energy_without_thermal_terms_by_ωB97M-V_kJ_per_mol": -128.4, "centre": "W6", "centre's_charge": 2.05, "centre's_neighbours": [{"atoms": "W6–O5", "group": "O(W), which leaves", "length_ang": 1.912, "bond_order": 0.74, "charge": -0.85, "hydrogen_bonds_accepted": 0}, {"atoms": "W6–O7", "group": "O", "length_ang": 1.761, "bond_order": 1.49, "charge": -0.85, "hydrogen_bonds_accepted": 0, "angle_from_the_leaving_atom": 117}, {"atoms": "W6–O8", "group": "O", "length_ang": 1.774, "bond_order": 1.42, "charge": -0.84, "hydrogen_bonds_accepted": 1, "angle_from_the_leaving_atom": 97}, {"atoms": "W6–O9", "group": "O", "length_ang": 1.779, "bond_order": 1.36, "charge": -0.86, "hydrogen_bonds_accepted": 1, "angle_from_the_leaving_atom": 119}, {"atoms": "W6–F10", "group": "FH", "length_ang": 2.465, "bond_order": 0.13, "charge": -0.6, "hydrogen_bonds_accepted": 0, "angle_from_the_leaving_atom": 73}], "other_changing_bonds": [{"atoms": "F10–H19", "length_ang": 1.129, "bond_order": 0.42}, {"atoms": "O12–H19", "length_ang": 1.226, "bond_order": 0.4}]}, {"point": "intermediate 1", "what": "an intermediate with the bond whole, and a new group other than water on the metal", "molecules": "W₂H₈O₁₀F⁻ + H₂O", "free_energy_at_25_C_kJ_per_mol": {"ωB97M-V": -75.9, "PBE0-D3(BJ)": -58.4, "r²SCAN-D4": -85.9, "LC-ωPBE-D3(BJ)": -71.9, "ωB97M-V in C-PCM": -135.8}, "energy_without_thermal_terms_by_ωB97M-V_kJ_per_mol": -182.9, "centre": "W6", "centre's_charge": 2.08, "centre's_neighbours": [{"atoms": "W6–O5", "group": "O(W), which leaves", "length_ang": 1.928, "bond_order": 0.74, "charge": -0.84, "hydrogen_bonds_accepted": 0}, {"atoms": "W6–O7", "group": "OH", "length_ang": 1.957, "bond_order": 0.73, "charge": -0.86, "hydrogen_bonds_accepted": 0, "angle_from_the_leaving_atom": 154}, {"atoms": "W6–O8", "group": "O", "length_ang": 1.745, "bond_order": 1.63, "charge": -0.75, "hydrogen_bonds_accepted": 0, "angle_from_the_leaving_atom": 99}, {"atoms": "W6–O9", "group": "O", "length_ang": 1.756, "bond_order": 1.52, "charge": -0.76, "hydrogen_bonds_accepted": 1, "angle_from_the_leaving_atom": 98}, {"atoms": "W6–F10", "group": "F", "length_ang": 2.103, "bond_order": 0.34, "charge": -0.65, "hydrogen_bonds_accepted": 1, "angle_from_the_leaving_atom": 83}, {"atoms": "W6–O14", "group": "OH₂", "length_ang": 2.372, "bond_order": 0.2, "charge": -0.75, "hydrogen_bonds_accepted": 0, "angle_from_the_leaving_atom": 78}]}, {"point": "saddle 2", "what": "Between the two ends of its descents, H22 moves from O13 to O5.", "unstable_mode_per_cm": "471i", "that_mode_mostly_changes": ["O13–H22", "O5–H22"], "free_energy_at_25_C_kJ_per_mol": {"ωB97M-V": -33.6, "PBE0-D3(BJ)": -32.7, "r²SCAN-D4": -50.4, "LC-ωPBE-D3(BJ)": -32.2, "ωB97M-V in C-PCM": -79.1}, "energy_without_thermal_terms_by_ωB97M-V_kJ_per_mol": -123.9, "centre": "W6", "centre's_charge": 2.1, "centre's_neighbours": [{"atoms": "W6–O5", "group": "OH(W), which leaves", "length_ang": 2.263, "bond_order": 0.26, "charge": -0.86, "hydrogen_bonds_accepted": 0}, {"atoms": "W6–O7", "group": "O", "length_ang": 1.734, "bond_order": 1.68, "charge": -0.71, "hydrogen_bonds_accepted": 0, "angle_from_the_leaving_atom": 167}, {"atoms": "W6–O8", "group": "O", "length_ang": 1.742, "bond_order": 1.61, "charge": -0.7, "hydrogen_bonds_accepted": 1, "angle_from_the_leaving_atom": 89}, {"atoms": "W6–O9", "group": "OH", "length_ang": 1.921, "bond_order": 0.8, "charge": -0.82, "hydrogen_bonds_accepted": 0, "angle_from_the_leaving_atom": 81}, {"atoms": "W6–F10", "group": "F", "length_ang": 1.938, "bond_order": 0.58, "charge": -0.57, "hydrogen_bonds_accepted": 0, "angle_from_the_leaving_atom": 78}, {"atoms": "W6–O12", "group": "OH₂", "length_ang": 2.323, "bond_order": 0.23, "charge": -0.74, "hydrogen_bonds_accepted": 0, "angle_from_the_leaving_atom": 80}], "other_changing_bonds": [{"atoms": "O5–H22", "length_ang": 1.153, "bond_order": 0.47}, {"atoms": "O13–H22", "length_ang": 1.271, "bond_order": 0.36}]}, {"point": "intermediate 2", "what": "an intermediate with the bond whole, and a new group other than water on the metal", "molecules": "W₂H₈O₁₀F⁻ + H₂O", "free_energy_at_25_C_kJ_per_mol": {"ωB97M-V": -57.1, "PBE0-D3(BJ)": -34.8, "r²SCAN-D4": -61.4, "LC-ωPBE-D3(BJ)": -53.2, "ωB97M-V in C-PCM": -116.6}, "energy_without_thermal_terms_by_ωB97M-V_kJ_per_mol": -160.3, "centre": "W6", "centre's_charge": 2.1, "centre's_neighbours": [{"atoms": "W6–O5", "group": "OH(W), which leaves", "length_ang": 2.174, "bond_order": 0.34, "charge": -0.88, "hydrogen_bonds_accepted": 0}, {"atoms": "W6–O7", "group": "O", "length_ang": 1.751, "bond_order": 1.56, "charge": -0.74, "hydrogen_bonds_accepted": 1, "angle_from_the_leaving_atom": 89}, {"atoms": "W6–O8", "group": "O", "length_ang": 1.743, "bond_order": 1.65, "charge": -0.73, "hydrogen_bonds_accepted": 0, "angle_from_the_leaving_atom": 165}, {"atoms": "W6–O9", "group": "OH", "length_ang": 1.912, "bond_order": 0.84, "charge": -0.83, "hydrogen_bonds_accepted": 0, "angle_from_the_leaving_atom": 85}, {"atoms": "W6–F10", "group": "F", "length_ang": 1.958, "bond_order": 0.55, "charge": -0.6, "hydrogen_bonds_accepted": 0, "angle_from_the_leaving_atom": 79}, {"atoms": "W6–O12", "group": "OH₂", "length_ang": 2.317, "bond_order": 0.23, "charge": -0.75, "hydrogen_bonds_accepted": 0, "angle_from_the_leaving_atom": 78}]}, {"point": "saddle 3", "what": "Between the two ends of its descents, W6–O5 breaks.", "unstable_mode_per_cm": "48i", "that_mode_mostly_changes": ["O5–W6"], "free_energy_at_25_C_kJ_per_mol": {"ωB97M-V": -38.2, "PBE0-D3(BJ)": -23.2, "r²SCAN-D4": -46.3, "LC-ωPBE-D3(BJ)": -35.1, "ωB97M-V in C-PCM": -97.4}, "energy_without_thermal_terms_by_ωB97M-V_kJ_per_mol": -139.1, "centre": "W6", "centre's_charge": 2.13, "centre's_neighbours": [{"atoms": "W6–O5", "group": "OH(W), which leaves", "length_ang": 3.224, "bond_order": 0.03, "charge": -0.85, "hydrogen_bonds_accepted": 0}, {"atoms": "W6–O7", "group": "OH", "length_ang": 1.971, "bond_order": 0.68, "charge": -0.82, "hydrogen_bonds_accepted": 1, "angle_from_the_leaving_atom": 73}, {"atoms": "W6–O8", "group": "O", "length_ang": 1.73, "bond_order": 1.67, "charge": -0.72, "hydrogen_bonds_accepted": 0, "angle_from_the_leaving_atom": 176}, {"atoms": "W6–O9", "group": "OH", "length_ang": 1.962, "bond_order": 0.71, "charge": -0.82, "hydrogen_bonds_accepted": 1, "angle_from_the_leaving_atom": 81}, {"atoms": "W6–F10", "group": "F", "length_ang": 1.988, "bond_order": 0.49, "charge": -0.63, "hydrogen_bonds_accepted": 0, "angle_from_the_leaving_atom": 74}, {"atoms": "W6–O12", "group": "O", "length_ang": 1.753, "bond_order": 1.56, "charge": -0.73, "hydrogen_bonds_accepted": 1, "angle_from_the_leaving_atom": 73}]}, {"point": "the products' complex", "molecules": "WH₅O₅F + WHO₄⁻ + 2 H₂O", "free_energy_at_25_C_kJ_per_mol": {"ωB97M-V": -44.6, "PBE0-D3(BJ)": -41.8, "r²SCAN-D4": -57.7, "LC-ωPBE-D3(BJ)": -40.5, "ωB97M-V in C-PCM": -90.8}, "energy_without_thermal_terms_by_ωB97M-V_kJ_per_mol": -149.2, "centre": "W6", "centre's_charge": 2.11, "centre's_neighbours": [{"atoms": "W6–O5", "group": "OH(W), which leaves", "length_ang": 4.027, "bond_order": 0, "charge": -0.84, "hydrogen_bonds_accepted": 0}, {"atoms": "W6–O7", "group": "O", "length_ang": 1.736, "bond_order": 1.67, "charge": -0.71, "hydrogen_bonds_accepted": 0}, {"atoms": "W6–O8", "group": "O", "length_ang": 1.746, "bond_order": 1.57, "charge": -0.72, "hydrogen_bonds_accepted": 1}, {"atoms": "W6–O9", "group": "OH", "length_ang": 1.897, "bond_order": 0.86, "charge": -0.82, "hydrogen_bonds_accepted": 0}, {"atoms": "W6–F10", "group": "F", "length_ang": 1.948, "bond_order": 0.56, "charge": -0.59, "hydrogen_bonds_accepted": 0}, {"atoms": "W6–O12", "group": "OH₂", "length_ang": 2.3, "bond_order": 0.24, "charge": -0.76, "hydrogen_bonds_accepted": 0}, {"atoms": "W6–O13", "group": "OH₂", "length_ang": 2.303, "bond_order": 0.24, "charge": -0.74, "hydrogen_bonds_accepted": 0}]}], "barrier": {"at_25_C_kJ_per_mol": {"ωB97M-V": 42.3, "PBE0-D3(BJ)": 35.2, "r²SCAN-D4": 39.6, "LC-ωPBE-D3(BJ)": 39.7, "ωB97M-V in C-PCM": 56.8}, "range_over_the_methods_kJ_per_mol": 21.6, "that_range_as_percent_of_ωB97M-V's_barrier": 51, "by_ωB97M-V_it_runs": "from intermediate 1 to saddle 2", "its_parts_by_ωB97M-V_kJ_per_mol": {"energy_in_a_vacuum": 35.0, "the_continuum": 24.1, "zero_point_energy": -12.6, "thermal_enthalpy": 0.7, "minus_T_times_entropy": -4.8}, "the_same_rise_by_the_structures'_B3LYP-D4_kJ_per_mol": 24.3}, "rates": [{"celsius": 25, "barrier_by_ωB97M-V_kJ_per_mol": 42.3, "log10_of_the_rate_per_second_with_1_mol_per_L_of_etchant": {"ωB97M-V": 5.4, "PBE0-D3(BJ)": 6.6, "r²SCAN-D4": 5.9, "LC-ωPBE-D3(BJ)": 5.8, "ωB97M-V in C-PCM": 2.8}}, {"celsius": 80, "barrier_by_ωB97M-V_kJ_per_mol": 42.2, "log10_of_the_rate_per_second_with_1_mol_per_L_of_etchant": {"ωB97M-V": 6.6, "PBE0-D3(BJ)": 7.6, "r²SCAN-D4": 7.0, "LC-ωPBE-D3(BJ)": 7.0, "ωB97M-V in C-PCM": 4.5}}], "net_reaction": {"about": "That bond's reaction with the neutral reagent, between separate molecules in the continuum with no explicit water, each at 1 mol/L but for water, which is pure. Against eight measured equilibria, ωB97M-V's net reactions are 28 kJ/mol (109%) too favourable for the four in which HF replaces a borate's OH, and 6 (47%) off on average for the rest. Against the NBS tables (Wagman et al., J. Phys. Chem. Ref. Data 11, Suppl. 2, 1982), ωB97M-V in SMD hydrates a lone HF 14 kJ/mol (43%) too weakly, and a water 4 kJ/mol (16%) too strongly, which by itself makes the side with HF too high.", "smiles": "F + [O]=[W](=[O])([OH])[O][W](=[O])(=[O])[OH] >> [O]=[W](=[O])([OH])[F] + [O]=[W](=[O])([OH])[OH]", "free_energy_at_25_C_kJ_per_mol": {"ωB97M-V": -12.1, "PBE0-D3(BJ)": -7.8, "r²SCAN-D4": -14.9, "LC-ωPBE-D3(BJ)": -10.4, "CCSD(T)": 1.3, "ωB97M-V in C-PCM": -11.5}, "energy_without_thermal_terms_by_ωB97M-V_kJ_per_mol": -3.3}, "other_saddles_or_held_points": {"about": "These are the structures' own B3LYP-D4 energies, with no thermal terms, above the reactants' complex. None is on the paths above.", "list": [{"between": ["the products' complex", "intermediate 1"], "is_a_saddle": true, "energy_kJ_per_mol": 19.9, "changing_bonds_ang": ["O–W 3.15"]}]}, "starts_in_the_search": 9518, "series": ["MO₂(OH)–OMO₂OH, in which what changes is the element M", "WO₂(OH)–OWO₂OH with each etchant"], "structures_ang": {"the separate cluster": ["O -0.228 2.588 -0.839", "W -0.956 1.049 -1.123", "O -0.570 0.574 -2.736", "O -2.811 1.260 -0.918", "O -0.239 -0.227 0.076", "W 1.154 -0.671 1.278", "O 2.332 -1.953 0.576", "O 2.083 0.738 1.639", "O 0.449 -1.233 2.748", "H -3.438 0.774 -1.482", "H 2.223 -2.899 0.780"], "the reactants' complex": ["O 1.380 -3.086 1.071", "W -0.098 -2.130 0.233", "O -1.183 -2.288 1.582", "O -0.659 -3.324 -0.904", "O -0.787 -0.545 -0.581", "W -1.916 0.990 -0.795", "O -2.221 0.913 -2.508", "O -3.366 0.347 -0.078", "O -1.094 1.343 1.379", "F 2.277 0.760 -0.428", "O 0.984 -0.350 1.429", "O 0.158 1.915 -1.231", "O 1.578 -1.538 -1.277", "O -2.274 2.896 -0.574", "H -2.527 3.222 0.303", "H -0.315 0.758 1.563", "H 2.326 -2.143 -1.403", "H 1.601 0.147 0.798", "H -0.798 2.247 1.571", "H 0.216 2.853 -0.992", "H 1.007 1.475 -0.908", "H 1.966 -0.638 -1.051", "H 1.516 -0.646 2.184", "H 2.230 -3.177 0.617"], "saddle 1": ["O 1.070 -3.096 0.931", "W -0.360 -1.890 0.405", "O -1.656 -2.926 0.912", "O -0.318 -2.069 -1.341", "O -1.244 -0.190 0.452", "W -1.215 1.663 0.922", "O -2.768 2.423 1.258", "O -0.447 1.484 2.511", "O -0.137 2.765 0.034", "F -2.224 1.505 -1.322", "O 1.553 -0.554 0.160", "O -0.781 0.240 -2.686", "O 1.394 1.398 -1.686", "O 0.034 -1.185 2.566", "H 0.893 -1.432 2.944", "H 2.161 1.848 -2.072", "H -0.071 -0.204 2.696", "H 1.540 0.138 -0.555", "H -1.560 0.879 -1.987", "H -0.680 -0.659 -2.276", "H 0.096 0.679 -2.508", "H 0.927 2.050 -1.097", "H 1.819 -0.087 0.968", "H 1.973 -2.780 0.770"], "intermediate 1": ["O 1.428 -2.166 2.110", "W 0.446 -1.776 0.729", "O -1.189 -2.167 1.235", "O 0.891 -3.367 -0.300", "O 0.283 0.119 0.912", "W -0.681 1.789 0.929", "O -2.291 2.889 0.771", "O -0.419 2.230 2.597", "O 0.489 2.767 0.060", "F -1.509 1.028 -0.848", "O 2.057 1.300 -1.662", "O 2.287 -1.020 -0.413", "O -0.471 -1.258 -1.361", "O -2.326 0.280 1.730", "H -2.071 -0.665 1.588", "H 0.186 -1.164 -2.069", "H -2.755 2.788 -0.075", "H 1.522 1.890 -1.078", "H 2.638 -1.654 -1.057", "H 2.214 -0.135 -0.886", "H 0.469 -3.486 -1.165", "H -0.914 -0.368 -1.279", "H 2.905 1.755 -1.774", "H -3.191 0.389 1.305"], "saddle 2": ["O 0.255 2.763 -1.794", "W 1.184 1.366 -1.216", "O 1.770 0.420 -2.588", "O 2.563 1.917 -0.272", "O 0.007 0.291 -0.176", "W -1.521 0.974 1.347", "O -2.875 1.648 2.194", "O -0.868 -0.189 2.468", "O -0.237 2.386 1.570", "F -2.566 -0.218 0.232", "O 0.497 -2.582 2.227", "O -2.095 2.347 -0.436", "O 0.172 -2.118 -0.390", "O 2.375 -2.209 -1.929", "H 0.348 -2.430 0.541", "H 0.998 -2.275 -0.926", "H -0.037 -3.299 2.601", "H 0.008 -1.755 2.444", "H -2.771 1.978 -1.027", "H -1.329 2.596 -1.015", "H -0.510 3.303 1.410", "H 0.069 -0.855 -0.289", "H 2.311 -2.771 -2.716", "H 2.252 -1.287 -2.257"], "intermediate 2": ["O 3.116 -1.669 -0.655", "W 1.534 -1.054 -0.264", "O 1.724 0.671 -1.233", "O 0.459 -1.902 -1.359", "O -0.043 0.172 0.548", "W -2.078 -0.363 1.096", "O -1.440 -1.584 2.177", "O -3.800 -0.392 1.365", "O -2.092 -1.311 -0.564", "F -1.775 1.195 2.243", "O 2.693 0.316 1.358", "O -2.416 1.412 -0.354", "O -0.614 1.595 -2.301", "O 1.231 -2.041 1.368", "H -0.851 0.999 -3.028", "H 0.256 1.259 -1.964", "H 3.043 -0.211 2.095", "H 3.459 0.790 0.995", "H -2.438 2.282 0.077", "H -1.739 1.484 -1.093", "H -1.220 -1.575 -0.949", "H 0.102 1.117 0.398", "H 0.343 -1.953 1.782", "H 2.545 0.762 -1.739"], "saddle 3": ["O -0.933 -3.174 -1.707", "W 0.237 -1.606 -1.680", "O 1.719 -2.449 -2.035", "O -0.214 -0.855 -3.185", "O 0.911 -0.037 -0.778", "W 0.210 1.279 2.081", "O 0.831 -0.561 2.421", "O -0.151 1.864 3.668", "O 0.209 2.913 0.996", "F 2.169 1.519 1.846", "O -1.783 -0.768 -0.777", "O -1.304 0.712 1.403", "O -0.185 2.290 -1.628", "O 0.314 -2.298 0.506", "H -1.854 -3.027 -1.442", "H -0.085 2.665 -0.720", "H -1.633 -0.196 0.024", "H 1.767 -0.643 2.665", "H -2.255 -0.210 -1.415", "H 0.392 2.826 -2.192", "H 1.020 3.444 1.046", "H 0.544 0.815 -1.133", "H -0.415 -2.866 0.798", "H 0.490 -1.638 1.238"], "the products' complex": ["O 4.623 -0.396 -0.506", "W 3.001 -0.131 0.107", "O 2.401 1.447 -0.418", "O 1.888 -1.370 -0.528", "O 3.019 -0.193 2.003", "W -0.984 0.244 1.923", "O -1.899 -0.624 3.116", "O 0.526 0.623 2.714", "O -0.474 -1.233 0.847", "F -1.863 1.958 2.214", "O -1.618 0.361 -1.923", "O -0.268 1.496 0.131", "O -2.777 0.144 0.481", "O 0.173 -1.498 -2.667", "H -3.428 0.857 0.588", "H -2.505 0.156 -0.477", "H -1.006 -0.355 -2.252", "H -1.991 0.795 -2.704", "H -0.683 1.221 -0.724", "H 0.708 1.522 -0.039", "H 0.351 -1.234 0.300", "H 2.162 0.097 2.413", "H -0.184 -2.400 -2.672", "H 0.827 -1.488 -1.926"]}, "run_times": ["search by a learned potential (OrbMol-v2) plus a model of solvation (24 atoms): 609 s on 32 vCPUs (Intel Xeon).", "convergence of saddles, with the descents to their ends, by B3LYP-D4 in C-PCM water, in PySCF, 9 runs (24 atoms): 338 to 1,044 s each on 16 vCPUs (AMD EPYC, Intel Xeon).", "relaxation of the lowest candidates by B3LYP-D4 in C-PCM water, in PySCF, 8 runs (24 atoms): 278 to 681 s each on 16 vCPUs (AMD EPYC, Intel Xeon).", "search by a learned potential (OrbMol-v2) plus a model of solvation, 5 runs (11 to 24 atoms): 97 to 1,521 s each on 16 vCPUs (AMD EPYC).", "vibrations by B3LYP-D4 in C-PCM water, in PySCF, 8 runs (24 atoms): 584 to 812 s each on 32 vCPUs (AMD EPYC, Intel Xeon).", "def2-TZVPD single points in PySCF, in four functionals in SMD water, and in ωB97M-V also in C-PCM and a vacuum, 15 runs (24 atoms): 782 to 1,302 s each on 8 vCPUs (AMD EPYC, Intel Xeon).", "relaxation of the lowest candidates by B3LYP-D4 in C-PCM water, in PySCF (11 atoms): 675 s on 8 vCPUs (Intel Xeon).", "vibrations by B3LYP-D4 in C-PCM water, in PySCF (11 atoms): 156 s on 16 vCPUs (AMD EPYC).", "relaxation of the lowest candidates by B3LYP-D4 in C-PCM water, in PySCF, 4 runs (2 to 13 atoms): 12 to 125 s each on 4 vCPUs (AMD EPYC).", "vibrations by B3LYP-D4 in C-PCM water, in PySCF, 4 runs (2 to 13 atoms): 7 to 176 s each on 4 vCPUs (AMD EPYC).", "search by a learned potential (OrbMol-v2) plus a model of solvation, 3 runs (2 to 7 atoms): 11 to 144 s each on 4 vCPUs (AMD EPYC).", "def2-TZVPD single points in PySCF, in four functionals in SMD water, and in ωB97M-V also in C-PCM and a vacuum, 5 runs (2 to 13 atoms): 11 to 511 s each on 4 vCPUs (AMD EPYC)."]}